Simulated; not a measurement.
{"series": "on α-cristobalite SiO₂(101) with 4.9 single silanols per nm²: Hf(MeCp)₂Me(OMe) binds at O–H and loses L as HL", "what_changes": "which ligand L reacts", "about": "These values are gathered from the members' own records, and the series may have further members that aren't given here. A pair of members is compared in the methods that have both. The methods disagree on it if two put it in opposite orders, each by more than any stated margin, and it's otherwise too close to tell if one is within that margin. Signs are counted likewise. A percentage is null where the mean size is within the margin. Agreement between methods doesn't show that they're right.", "quantities": [{"quantity": "the barrier from the lowest earlier minimum on the surface to the saddle, in eV", "methods_and_checks": ["Plane-wave PAW DFT on slabs in the DFT code, with no zero-point terms. A learned potential proposed the structures, r²SCAN+rVV10 converged them, and any other method is a single point on those. This sort of step missed our check against measurements. Against 4 measured apparent activation energies, of silanes with silica's OH and of water with Al–CH₃, with zero-point terms added, r²SCAN+rVV10 was off by 0.27 eV on average (31% of their mean size), and too low in 2. On the same structures the error was 0.26 eV (30%) in HSE06-D3(BJ), 0.28 eV (33%) in rev-vdW-DF2, 0.48 eV (56%) in RPBE. Of 5 differences over 0.3 eV between those cases, r²SCAN+rVV10 had the right sign in 3, and was off by 0.45 eV (55%) on average. One reference was measured in supercritical CO₂, and one is our slope through two measured rates. No barrier of a metal precursor, or on a nitride, was checked. As a rough test of energies, one molecule's ligand exchanges in r²SCAN+rVV10 released this share of a whole cycle's measured heat, which includes the film's condensation: 72% for Al₂O₃. RPBE has no dispersion term, so can put a state that dispersion binds, as it does a large adsorbed molecule, far too high. The methods' agreement is therefore also counted without it."], "members": [{"member": "Me", "note": "Its own record lists a doubt.", "r²SCAN+rVV10": 1.02, "HSE06-D3(BJ)": 1.1, "rev-vdW-DF2": 0.94, "RPBE": 0.94, "ωB97M-V": 1.15}, {"member": "MeCp", "r²SCAN+rVV10": 1.22, "HSE06-D3(BJ)": 1.25, "rev-vdW-DF2": 1.22, "RPBE": 1.44, "ωB97M-V": 1.32}, {"member": "OMe", "r²SCAN+rVV10": 0.37, "HSE06-D3(BJ)": 0.45, "rev-vdW-DF2": 0.39, "RPBE": 0.71, "ωB97M-V": 0.45}], "agreement": {"margin": 0.03, "all methods but RPBE": {"on_each_member's_sign": {"agree": 3, "disagree": 0}, "on_each_pair's_order": {"agree": 3, "disagree": 0}}, "all methods": {"on_each_member's_sign": {"agree": 3, "disagree": 0}, "on_each_pair's_order": {"agree": 3, "disagree": 0}}, "HSE06-D3(BJ) against r²SCAN+rVV10": {"on_each_member's_sign": {"agree": 3, "disagree": 0}, "on_each_pair's_order": {"agree": 3, "disagree": 0}, "mean_difference": 0.0633, "mean_absolute_difference_as_percent_of_the_mean_size": 7.3, "mean_absolute_difference_in_changes_between_members_as_percent_of_their_mean_size": 5.9}, "rev-vdW-DF2 against r²SCAN+rVV10": {"on_each_member's_sign": {"agree": 3, "disagree": 0}, "on_each_pair's_order": {"agree": 3, "disagree": 0}, "mean_difference": -0.02, "mean_absolute_difference_as_percent_of_the_mean_size": 3.8, "mean_absolute_difference_in_changes_between_members_as_percent_of_their_mean_size": 11.8}, "ωB97M-V against r²SCAN+rVV10": {"on_each_member's_sign": {"agree": 3, "disagree": 0}, "on_each_pair's_order": {"agree": 3, "disagree": 0}, "mean_difference": 0.103, "mean_absolute_difference_as_percent_of_the_mean_size": 11.9, "mean_absolute_difference_in_changes_between_members_as_percent_of_their_mean_size": 5.9}, "RPBE against r²SCAN+rVV10": {"on_each_member's_sign": {"agree": 3, "disagree": 0}, "on_each_pair's_order": {"agree": 3, "disagree": 0}, "mean_difference": 0.16, "mean_absolute_difference_as_percent_of_the_mean_size": 24.5, "mean_absolute_difference_in_changes_between_members_as_percent_of_their_mean_size": 49.4}}}, {"quantity": "the largest rise on the whole way from the reactants to the products, any desorption included, in eV", "methods_and_checks": ["Plane-wave PAW DFT on slabs in the DFT code, with no zero-point terms. A learned potential proposed the structures, r²SCAN+rVV10 converged them, and any other method is a single point on those. This sort of step missed our check against measurements. Against 4 measured apparent activation energies, of silanes with silica's OH and of water with Al–CH₃, with zero-point terms added, r²SCAN+rVV10 was off by 0.27 eV on average (31% of their mean size), and too low in 2. On the same structures the error was 0.26 eV (30%) in HSE06-D3(BJ), 0.28 eV (33%) in rev-vdW-DF2, 0.48 eV (56%) in RPBE. Of 5 differences over 0.3 eV between those cases, r²SCAN+rVV10 had the right sign in 3, and was off by 0.45 eV (55%) on average. One reference was measured in supercritical CO₂, and one is our slope through two measured rates. No barrier of a metal precursor, or on a nitride, was checked. As a rough test of energies, one molecule's ligand exchanges in r²SCAN+rVV10 released this share of a whole cycle's measured heat, which includes the film's condensation: 72% for Al₂O₃. RPBE has no dispersion term, so can put a state that dispersion binds, as it does a large adsorbed molecule, far too high. The methods' agreement is therefore also counted without it."], "members": [{"member": "Me", "note": "Its own record lists a doubt.", "r²SCAN+rVV10": 1.02, "HSE06-D3(BJ)": 1.1, "rev-vdW-DF2": 0.94, "RPBE": 1.21, "ωB97M-V": 1.15}, {"member": "MeCp", "r²SCAN+rVV10": 1.22, "HSE06-D3(BJ)": 1.25, "rev-vdW-DF2": 1.22, "RPBE": 1.71, "ωB97M-V": 1.32}, {"member": "OMe", "r²SCAN+rVV10": 0.71, "HSE06-D3(BJ)": 0.7, "rev-vdW-DF2": 0.69, "RPBE": 1.01, "ωB97M-V": 0.69}], "agreement": {"margin": 0.03, "all methods but RPBE": {"on_each_member's_sign": {"agree": 3, "disagree": 0}, "on_each_pair's_order": {"agree": 3, "disagree": 0}}, "all methods": {"on_each_member's_sign": {"agree": 3, "disagree": 0}, "on_each_pair's_order": {"agree": 3, "disagree": 0}}, "HSE06-D3(BJ) against r²SCAN+rVV10": {"on_each_member's_sign": {"agree": 3, "disagree": 0}, "on_each_pair's_order": {"agree": 3, "disagree": 0}, "mean_difference": 0.0333, "mean_absolute_difference_as_percent_of_the_mean_size": 4.1, "mean_absolute_difference_in_changes_between_members_as_percent_of_their_mean_size": 17.6}, "rev-vdW-DF2 against r²SCAN+rVV10": {"on_each_member's_sign": {"agree": 3, "disagree": 0}, "on_each_pair's_order": {"agree": 3, "disagree": 0}, "mean_difference": -0.0333, "mean_absolute_difference_as_percent_of_the_mean_size": 3.4, "mean_absolute_difference_in_changes_between_members_as_percent_of_their_mean_size": 15.7}, "ωB97M-V against r²SCAN+rVV10": {"on_each_member's_sign": {"agree": 3, "disagree": 0}, "on_each_pair's_order": {"agree": 3, "disagree": 0}, "mean_difference": 0.07, "mean_absolute_difference_as_percent_of_the_mean_size": 8.5, "mean_absolute_difference_in_changes_between_members_as_percent_of_their_mean_size": 29.4}, "RPBE against r²SCAN+rVV10": {"on_each_member's_sign": {"agree": 3, "disagree": 0}, "on_each_pair's_order": {"agree": 3, "disagree": 0}, "mean_difference": 0.327, "mean_absolute_difference_as_percent_of_the_mean_size": 33.2, "mean_absolute_difference_in_changes_between_members_as_percent_of_their_mean_size": 58.8}}}, {"quantity": "the saddle's energy from the gas, in eV", "methods_and_checks": ["Plane-wave PAW DFT on slabs in the DFT code, with no zero-point terms. A learned potential proposed the structures, r²SCAN+rVV10 converged them, and any other method is a single point on those. This sort of step missed our check against measurements. Against 4 measured apparent activation energies, of silanes with silica's OH and of water with Al–CH₃, with zero-point terms added, r²SCAN+rVV10 was off by 0.27 eV on average (31% of their mean size), and too low in 2. On the same structures the error was 0.26 eV (30%) in HSE06-D3(BJ), 0.28 eV (33%) in rev-vdW-DF2, 0.48 eV (56%) in RPBE. Of 5 differences over 0.3 eV between those cases, r²SCAN+rVV10 had the right sign in 3, and was off by 0.45 eV (55%) on average. One reference was measured in supercritical CO₂, and one is our slope through two measured rates. No barrier of a metal precursor, or on a nitride, was checked. As a rough test of energies, one molecule's ligand exchanges in r²SCAN+rVV10 released this share of a whole cycle's measured heat, which includes the film's condensation: 72% for Al₂O₃. RPBE has no dispersion term, so can put a state that dispersion binds, as it does a large adsorbed molecule, far too high. The methods' agreement is therefore also counted without it."], "members": [{"member": "Me", "note": "Its own record lists a doubt.", "r²SCAN+rVV10": -0.18, "HSE06-D3(BJ)": -0.19, "rev-vdW-DF2": -0.1, "RPBE": 1.21, "ωB97M-V": -0.1}, {"member": "MeCp", "r²SCAN+rVV10": 0.02, "HSE06-D3(BJ)": -0.04, "rev-vdW-DF2": 0.18, "RPBE": 1.71, "ωB97M-V": 0.08}, {"member": "OMe", "r²SCAN+rVV10": -0.74, "HSE06-D3(BJ)": -0.77, "rev-vdW-DF2": -0.59, "RPBE": 1.01, "ωB97M-V": -0.73}], "agreement": {"margin": 0.03, "all methods but RPBE": {"on_each_member's_sign": {"agree": 2, "disagree": 1}, "on_each_pair's_order": {"agree": 3, "disagree": 0}}, "all methods": {"on_each_member's_sign": {"agree": 0, "disagree": 3}, "on_each_pair's_order": {"agree": 3, "disagree": 0}}, "HSE06-D3(BJ) against r²SCAN+rVV10": {"on_each_member's_sign": {"agree": 2, "disagree": 0, "too_close_to_tell": 1}, "on_each_pair's_order": {"agree": 3, "disagree": 0}, "mean_difference": -0.0333, "mean_absolute_difference_as_percent_of_the_mean_size": 10.6, "mean_absolute_difference_in_changes_between_members_as_percent_of_their_mean_size": 6.6}, "rev-vdW-DF2 against r²SCAN+rVV10": {"on_each_member's_sign": {"agree": 2, "disagree": 0, "too_close_to_tell": 1}, "on_each_pair's_order": {"agree": 3, "disagree": 0}, "mean_difference": 0.13, "mean_absolute_difference_as_percent_of_the_mean_size": 41.5, "mean_absolute_difference_in_changes_between_members_as_percent_of_their_mean_size": 10.5}, "ωB97M-V against r²SCAN+rVV10": {"on_each_member's_sign": {"agree": 2, "disagree": 0, "too_close_to_tell": 1}, "on_each_pair's_order": {"agree": 3, "disagree": 0}, "mean_difference": 0.05, "mean_absolute_difference_as_percent_of_the_mean_size": 16.0, "mean_absolute_difference_in_changes_between_members_as_percent_of_their_mean_size": 9.2}, "RPBE against r²SCAN+rVV10": {"on_each_member's_sign": {"agree": 0, "disagree": 2, "too_close_to_tell": 1}, "on_each_pair's_order": {"agree": 3, "disagree": 0}, "mean_difference": 1.61, "mean_absolute_difference_as_percent_of_the_mean_size": 513.8, "mean_absolute_difference_in_changes_between_members_as_percent_of_their_mean_size": 47.4}}}, {"quantity": "the adsorption energy, in eV", "methods_and_checks": ["Plane-wave PAW DFT on slabs in the DFT code, with no zero-point terms. A learned potential proposed the structures, r²SCAN+rVV10 converged them, and any other method is a single point on those. This sort of step missed our check against measurements. Against 4 measured apparent activation energies, of silanes with silica's OH and of water with Al–CH₃, with zero-point terms added, r²SCAN+rVV10 was off by 0.27 eV on average (31% of their mean size), and too low in 2. On the same structures the error was 0.26 eV (30%) in HSE06-D3(BJ), 0.28 eV (33%) in rev-vdW-DF2, 0.48 eV (56%) in RPBE. Of 5 differences over 0.3 eV between those cases, r²SCAN+rVV10 had the right sign in 3, and was off by 0.45 eV (55%) on average. One reference was measured in supercritical CO₂, and one is our slope through two measured rates. No barrier of a metal precursor, or on a nitride, was checked. As a rough test of energies, one molecule's ligand exchanges in r²SCAN+rVV10 released this share of a whole cycle's measured heat, which includes the film's condensation: 72% for Al₂O₃. RPBE has no dispersion term, so can put a state that dispersion binds, as it does a large adsorbed molecule, far too high. The methods' agreement is therefore also counted without it."], "members": [{"member": "Me", "note": "Its own record lists a doubt.", "r²SCAN+rVV10": -1.2, "HSE06-D3(BJ)": -1.29, "rev-vdW-DF2": -1.04, "RPBE": 0.27, "ωB97M-V": -1.25}, {"member": "MeCp", "r²SCAN+rVV10": -1.2, "HSE06-D3(BJ)": -1.28, "rev-vdW-DF2": -1.04, "RPBE": 0.27, "ωB97M-V": -1.25}, {"member": "OMe", "r²SCAN+rVV10": -1.11, "HSE06-D3(BJ)": -1.21, "rev-vdW-DF2": -0.98, "RPBE": 0.3, "ωB97M-V": -1.18}], "agreement": {"margin": 0.03, "all methods but RPBE": {"on_each_member's_sign": {"agree": 3, "disagree": 0}, "on_each_pair's_order": {"agree": 2, "disagree": 0, "too_close_to_tell": 1}}, "all methods": {"on_each_member's_sign": {"agree": 0, "disagree": 3}, "on_each_pair's_order": {"agree": 0, "disagree": 0, "too_close_to_tell": 3}}, "HSE06-D3(BJ) against r²SCAN+rVV10": {"on_each_member's_sign": {"agree": 3, "disagree": 0}, "on_each_pair's_order": {"agree": 2, "disagree": 0, "too_close_to_tell": 1}, "mean_difference": -0.09, "mean_absolute_difference_as_percent_of_the_mean_size": 7.7, "mean_absolute_difference_in_changes_between_members_as_percent_of_their_mean_size": 22.2}, "rev-vdW-DF2 against r²SCAN+rVV10": {"on_each_member's_sign": {"agree": 3, "disagree": 0}, "on_each_pair's_order": {"agree": 2, "disagree": 0, "too_close_to_tell": 1}, "mean_difference": 0.15, "mean_absolute_difference_as_percent_of_the_mean_size": 12.8, "mean_absolute_difference_in_changes_between_members_as_percent_of_their_mean_size": 33.3}, "ωB97M-V against r²SCAN+rVV10": {"on_each_member's_sign": {"agree": 3, "disagree": 0}, "on_each_pair's_order": {"agree": 2, "disagree": 0, "too_close_to_tell": 1}, "mean_difference": -0.0567, "mean_absolute_difference_as_percent_of_the_mean_size": 4.8, "mean_absolute_difference_in_changes_between_members_as_percent_of_their_mean_size": 22.2}, "RPBE against r²SCAN+rVV10": {"on_each_member's_sign": {"agree": 0, "disagree": 3}, "on_each_pair's_order": {"agree": 0, "disagree": 0, "too_close_to_tell": 3}, "mean_difference": 1.45, "mean_absolute_difference_as_percent_of_the_mean_size": 123.9, "mean_absolute_difference_in_changes_between_members_as_percent_of_their_mean_size": 66.7}}}, {"quantity": "the reaction energy, in eV", "methods_and_checks": ["Plane-wave PAW DFT on slabs in the DFT code, with no zero-point terms. A learned potential proposed the structures, r²SCAN+rVV10 converged them, and any other method is a single point on those. This sort of step missed our check against measurements. Against 4 measured apparent activation energies, of silanes with silica's OH and of water with Al–CH₃, with zero-point terms added, r²SCAN+rVV10 was off by 0.27 eV on average (31% of their mean size), and too low in 2. On the same structures the error was 0.26 eV (30%) in HSE06-D3(BJ), 0.28 eV (33%) in rev-vdW-DF2, 0.48 eV (56%) in RPBE. Of 5 differences over 0.3 eV between those cases, r²SCAN+rVV10 had the right sign in 3, and was off by 0.45 eV (55%) on average. One reference was measured in supercritical CO₂, and one is our slope through two measured rates. No barrier of a metal precursor, or on a nitride, was checked. As a rough test of energies, one molecule's ligand exchanges in r²SCAN+rVV10 released this share of a whole cycle's measured heat, which includes the film's condensation: 72% for Al₂O₃. RPBE has no dispersion term, so can put a state that dispersion binds, as it does a large adsorbed molecule, far too high. The methods' agreement is therefore also counted without it."], "members": [{"member": "Me", "note": "Its own record lists a doubt.", "r²SCAN+rVV10": -2.66, "HSE06-D3(BJ)": -2.69, "rev-vdW-DF2": -2.48, "RPBE": -1.41, "ωB97M-V": -2.7}, {"member": "MeCp", "r²SCAN+rVV10": -0.92, "HSE06-D3(BJ)": -1.05, "rev-vdW-DF2": -0.91, "RPBE": -0.7, "ωB97M-V": -0.92}, {"member": "OMe", "r²SCAN+rVV10": -0.83, "HSE06-D3(BJ)": -1.01, "rev-vdW-DF2": -0.7, "RPBE": 0.15, "ωB97M-V": -0.94}], "agreement": {"margin": 0.03, "all methods but RPBE": {"on_each_member's_sign": {"agree": 3, "disagree": 0}, "on_each_pair's_order": {"agree": 2, "disagree": 0, "too_close_to_tell": 1}}, "all methods": {"on_each_member's_sign": {"agree": 2, "disagree": 1}, "on_each_pair's_order": {"agree": 2, "disagree": 0, "too_close_to_tell": 1}}, "HSE06-D3(BJ) against r²SCAN+rVV10": {"on_each_member's_sign": {"agree": 3, "disagree": 0}, "on_each_pair's_order": {"agree": 3, "disagree": 0}, "mean_difference": -0.113, "mean_absolute_difference_as_percent_of_the_mean_size": 7.7, "mean_absolute_difference_in_changes_between_members_as_percent_of_their_mean_size": 8.2}, "rev-vdW-DF2 against r²SCAN+rVV10": {"on_each_member's_sign": {"agree": 3, "disagree": 0}, "on_each_pair's_order": {"agree": 3, "disagree": 0}, "mean_difference": 0.107, "mean_absolute_difference_as_percent_of_the_mean_size": 7.3, "mean_absolute_difference_in_changes_between_members_as_percent_of_their_mean_size": 9.3}, "ωB97M-V against r²SCAN+rVV10": {"on_each_member's_sign": {"agree": 3, "disagree": 0}, "on_each_pair's_order": {"agree": 2, "disagree": 0, "too_close_to_tell": 1}, "mean_difference": -0.05, "mean_absolute_difference_as_percent_of_the_mean_size": 3.4, "mean_absolute_difference_in_changes_between_members_as_percent_of_their_mean_size": 6.0}, "RPBE against r²SCAN+rVV10": {"on_each_member's_sign": {"agree": 2, "disagree": 1}, "on_each_pair's_order": {"agree": 3, "disagree": 0}, "mean_difference": 0.817, "mean_absolute_difference_as_percent_of_the_mean_size": 55.6, "mean_absolute_difference_in_changes_between_members_as_percent_of_their_mean_size": 56.3}}}]}